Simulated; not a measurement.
{"property": "capture of carriers at a defect's level", "host": "α-quartz SiO₂", "formula": "SiO2", "space_group": "P3_221", "defect": "Ga on a site of Si next to an interstitial H", "symbol": "Ga_Si–H_i", "level": "(-1/-2)", "method": "Every value is calculated by DFT, and not measured, in our plane-wave PAW DFT code. Each is under its method's name: the screened hybrid HSE06; DD-r²SCAN, which is r²SCAN with a share of 1/ε∞ = 0.417 of unscreened exact exchange; the middle-range hybrid HISS; or plain r²SCAN, whose gap is too narrow. The cell has 144 sites, on r²SCAN's lattice, with one mean-value k-point and smooth cutoffs centred on 510 eV (HSE06 and HISS) and 540 eV (DD-r²SCAN and r²SCAN). Each charge's start came from a search of many sites, shapes and spins in r²SCAN and HSE06, on an earlier build. HSE06 relaxed those starts. To find two states that a downhill path joins, one charge's structure is then given the other charge and relaxed. Each method relaxed both states at those spins, and followed each along the line through the minima, with closed shells kept unpolarised. Lower electronic states were searched for at both minima's structures, and not at the other points. The points take a looser SCF tolerance than the default, which moved a test's energy by under 0.2 meV. Where the carrier leaves its orbital on the defect, the difference of the two curves is extended as a straight line. Levels have Kumagai and Oba's correction (Phys. Rev. B 89, 195205), and count from that method's own band edges. The ions beyond the cell are added, as a second vibration that a point charge displaces, to the relaxation energies, Huang–Rhys factors, light, barriers and cross-sections. Cross-sections follow Alkauskas, Yan and Van de Walle (Phys. Rev. B 90, 075202), on each method's anharmonic curves. All take HSE06's electron–phonon coupling with the bands within 26 meV of the edge, uncorrected for the cell's charge, and a point charge's Sommerfeld factor at HSE06's harmonic mean mass. That analysis is by our own code. There is no spin–orbit coupling, dispersion term, vibrational entropy or narrowing of the gap by vibrations.", "lab_check": {"result": "This kind missed most of the marks that were set before it was compared with measurements. Only its levels passed. The figures are HSE06's, mostly for Si, Ge and GaN, and no gate oxide or silicon nitride was checked.", "levels": "Passed in HSE06 and DD-r²SCAN, and missed in the other two. 55 of 57 were found, and missed by 0.13 eV on average (10% of the gap), and by up to 0.67. DD-r²SCAN's missed by 0.13, HISS's by 0.18 and r²SCAN's by 0.28. Differences within a host missed by 0.14 eV, which is 90% of their mean size, though those over 0.2 eV had the right sign in 93% of pairs. The only three in oxides (Ga₂O₃ and ZnO) were all about 0.4 eV too shallow (34 to 71% of their depth). HSE06's gaps of GaN and AlN are 8% too narrow, and the other hybrids' 5 to 16% too wide. Oxides' gaps may be further off.", "relaxation_energies": "Missed. 20 were too large by 0.17 eV on average (53% of the measured mean), as an offset and not a factor, and the other hybrids' were larger still. In GaN about 0.07 eV of that comes from how the measured ones are defined. Changes within a host were good to 28%, and those over 0.1 eV had the right sign in 96% of pairs. Ten phonon energies were 37% too low, largely as they leave out the ions beyond the cell.", "light": "Missed. All 16 energies were too low, by 0.45 eV on average (17%; DD-r²SCAN's missed by 12% and HISS's by 11%) and by up to 1.3 in ZnO, though changes over 0.2 eV within a host all had the right sign. Ten widths in GaN were within 11% on average, but their order was unreliable.", "cross_sections": "Missed badly. 30 of 44 got a value. The 16 that release under three times their relaxation energy were off by a median factor of 10, and by up to 10⁵. The other 14 were off by a median factor of about 6,000, and by up to 10¹⁰ or more, nearly all too low, as were all 7 at attractive centres.", "barriers": "Missed. The cross-sections' own had a value for only 11, which missed by 0.02 eV on average, or as much as their size. Of the 16 classical barriers on the curves, 8 were under 0.1 eV, and the rest were 0.12 to 2.3 eV. So a high barrier or a small cross-section here doesn't show that the real capture is slow."}, "known_error": "A random sample, of 69 levels of 25 defects, was repeated in HSE06 in a cell about twice as large, at one k-point. In gaps over 2 eV the levels moved by 0.3% of the gap on average, the relaxation energies by 1.5% of their mean and the barriers by 5% of theirs. In narrower gaps those were 1.3%, 7% and 27%, the last mostly in a few cases. Cross-sections typically moved under twofold, but at worst by over 10⁵ (in Ge). By the later, fuller set of those repeats, about one in nine distances between the minima, and one in seven Huang–Rhys factors, moved by 10% or more. Searching 26 crossings in all coordinates changed their barriers by about 20% of their mean, and lowered 5 by over 0.1 eV. In a small cell, VASP's HSE06 repeated 172 sums of the two relaxation energies to 0.3% of their mean in the wider gaps, and to 0.5% in the narrower. In one more it ended in another electronic state, and was 55% higher. A barrier that rests on an extended curve is rough. Searching 61 defects again, with three times the random moves, found a lower state at 7 of their 183 stable charges (4%).", "definitions": "Q is the mass-weighted distance along the straight line from the higher charge's minimum (x = 0) to the lower's (x = 1). A charge's relaxation energy is its energy at the other's structure above its own minimum. Its phonon energy is from the cell's curvature along Q about that minimum, and its Huang–Rhys factor counts the phonons in its relaxation. A barrier on the curves is the least classical energy at which the two states meet, with the carrier at its band's edge. Tunnelling or a crossing off the line can make a real activation energy far lower, and a repulsive centre's field adds to it. Marcus's is (released − λ)²/4λ, for the mean relaxation energy λ, where the two are within twofold. A capture is inverted if it releases more than the final charge's relaxation energy. Light's energies are vertical ones, between the level and that band's edge. They're given where they lie in the gap and both charges keep the carrier on the defect, and don't show that it glows. A width is at half height, for a Gaussian. It takes one vibration along the line for all those in the cell, and so is narrower than they would give wherever soft and stiff ones both take part. A cross-section is for direct capture by many phonons alone, into one final structure, and is the coefficient over √(3kT/m), with the density-of-states mass. It leaves out capture through excited or hydrogen-like states, other vibrations, Auger capture and light, so a real one can be far larger. The carrier is taken to be in its band, though many oxides trap holes by themselves. A host's atom between the sites, with an empty site beside it, has sometimes just swung aside by about 1 Å, with its bonds whole. A small v is a vacancy.", "notes_with_values_in_HSE06_unless_they_name_another_method": ["Some of these results are doubtful; see the notes after them."], "band_gap_eV": {"HSE06": 7.82, "DD-r²SCAN": 10.58, "HISS": 8.97, "r²SCAN": 6.61}, "level_above_valence_band_eV": {"HSE06": 5.68, "DD-r²SCAN": 7.66, "HISS": 6.55, "r²SCAN": 4.84}, "distance_between_the_minima_u½Å": {"HSE06": 4.3, "DD-r²SCAN": 4.44, "HISS": 4.43, "r²SCAN": 4.26}, "longest_move_of_an_atom_Å": {"HSE06": 0.69, "DD-r²SCAN": 0.68, "HISS": 0.68, "r²SCAN": 0.68}, "part_of_each_relaxation_energy_from_ions_beyond_the_cell_eV": 0.33, "states": [{"charge": -1, "net_spin_μB": 1, "structure_in_HSE06": "One Ga lies on a 4-fold site of Si, with 4 O at 1.80 to 1.81 Å. One H lies between the sites, with 7 O at 2.28 to 2.71 Å, 2 Si at 2.47 to 2.54 Å and 1 Ga at 2.67 Å. Those two atoms are 2.67 Å apart.", "relaxation_energy_eV": {"HSE06": 2.43, "DD-r²SCAN": 2.77, "HISS": 2.75, "r²SCAN": 2.28}, "phonon_energy_meV": {"HSE06": 34, "DD-r²SCAN": 34, "HISS": 34, "r²SCAN": 33}, "Huang_Rhys_factor": {"HSE06": 65.0, "DD-r²SCAN": 73.0, "HISS": 73.0, "r²SCAN": 61.0}}, {"charge": -2, "net_spin_μB": 0, "structure_in_HSE06": "One Ga lies on a 4-fold site of Si, with 4 O at 1.81 to 1.84 Å and 1 H at 2.32 Å. One H lies between the sites, with 1 Si at 1.54 Å. Those two atoms are 2.32 Å apart.", "relaxation_energy_eV": {"HSE06": 2.55, "DD-r²SCAN": 2.6, "HISS": 2.65, "r²SCAN": 2.45}, "phonon_energy_meV": {"HSE06": 59, "DD-r²SCAN": 58, "HISS": 60, "r²SCAN": 59}, "Huang_Rhys_factor": {"HSE06": 40.0, "DD-r²SCAN": 42.0, "HISS": 42.0, "r²SCAN": 39.0}}], "electron_capture": {"reaction": "Ga_Si–H_i(-1) + e⁻ → Ga_Si–H_i(-2)", "centre": "repulsive", "energy_released_eV": {"HSE06": 2.14, "DD-r²SCAN": 2.92, "HISS": 2.42, "r²SCAN": 1.76}, "barrier_on_the_curves_eV": {"HSE06": 0.04, "DD-r²SCAN": 0.03, "HISS": 0.01}, "Marcus's_barrier_eV": {"HSE06": 0.01, "DD-r²SCAN": 0.01, "HISS": 0.01, "r²SCAN": 0.04}, "emitted_light_eV": {"DD-r²SCAN": 0.32}, "absorbed_light_that_frees_the_carrier_eV": {"HSE06": 4.57, "DD-r²SCAN": 5.69, "HISS": 5.17, "r²SCAN": 4.05}, "doubts_on_the_cross_section": "With the coupling at Ga_Si–H_i(-1) instead, HSE06 gives 1.8e-19 cm². A point charge overstates the repulsion of so heavy or weakly screened a carrier.", "direct_multiphonon_cross_section_at_300_K_cm²": {"HSE06": 3.4e-18, "DD-r²SCAN": 5.3e-18, "HISS": 8.9e-18, "r²SCAN": 2.6e-19}, "its_range_among_the_hybrids_in_decades": 0.4, "in_HSE06": {"coupling_eV_per_u½Å": 0.11, "coupling_taken_at": "Ga_Si–H_i(-2)", "Sommerfeld_factor_at_300_K": 3.5e-05, "coefficient_at_300_K_cm³_per_s": 5.7e-11, "cross_section_cm²": {"150 K": 1.4e-19, "450 K": 1.5e-17}, "its_activation_energy_near_300_K_eV": 0.1}}, "hole_capture": {"reaction": "Ga_Si–H_i(-2) + h⁺ → Ga_Si–H_i(-1)", "centre": "attractive", "energy_released_eV": {"HSE06": 5.68, "DD-r²SCAN": 7.66, "HISS": 6.55, "r²SCAN": 4.84}, "barrier_rests_on_an_extended_curve_in": "DD-r²SCAN", "barrier_on_the_curves_eV": {"HSE06": "not found, as too few points count", "DD-r²SCAN": "over 2.5", "HISS": "not found, as too few points count", "r²SCAN": "not found, as too few points count"}, "Marcus's_barrier_eV": {"HSE06": 1.02, "DD-r²SCAN": 2.3, "HISS": 1.37, "r²SCAN": 0.65}, "emitted_light_eV": {"HSE06": 3.25, "DD-r²SCAN": 4.89, "HISS": 3.8, "r²SCAN": 2.56}, "its_width_at_0_K_eV": {"HSE06": 0.7, "DD-r²SCAN": 0.74, "HISS": 0.73, "r²SCAN": 0.67}, "absorbed_light_that_frees_the_carrier_eV": {"DD-r²SCAN": 10.26}, "doubts_on_the_cross_section": "An attractive centre often captures much faster through its hydrogen-like states.", "direct_multiphonon_cross_section_at_300_K_cm²": {"DD-r²SCAN": "under 1e-24"}, "in_HSE06": {"coupling_eV_per_u½Å": 0.0083, "coupling_taken_at": "Ga_Si–H_i(-1)", "Sommerfeld_factor_at_300_K": 130.0}}, "agreement_between_methods": {"the_level_lies": {"in the gap's upper half": "HSE06, DD-r²SCAN, HISS and r²SCAN"}, "the_electron's_capture_is": {"not inverted": "HSE06, HISS and r²SCAN", "inverted": "DD-r²SCAN"}, "the_hole's_capture_is": {"inverted": "HSE06, DD-r²SCAN, HISS and r²SCAN"}, "range_of_λ_among_the_hybrids_as_percent_of_its_mean": 8}, "atoms_in_HSE06": {"orbital_that_takes_the_carrier": "By Löwdin's projections at x = 0.5 and one k-point, which can make like atoms differ, it has 62% on H1 (mostly s), 10% on O3 (mostly p) and 7% on Si1 (mostly p), and 0% on the half of the atoms that is furthest from the defect.", "bonds_and_near_distances_that_change_most_Å_from_-1_to_-2": ["Si1–H1 2.472 → 1.542", "Si1–O7 1.629 → 1.771", "Si1–O6 1.622 → 1.694", "Si1–O3 1.579 → 1.650", "Si1–O5 1.627 → 1.682", "O2–Ga1 1.804 → 1.842"], "columns": "atom | place at x = 0, in Å from the defect's middle | move to x = 1, in Å | moments at x = 0 and 1, in μB | Bader charges likewise", "nearest_atoms": ["Ga1 | -0.16 -0.26 -1.30 | 0.07 -0.04 0.01 | 0.02 0.00 | 2.06 2.03", "H1 | 0.16 0.26 1.30 | 0.42 -0.39 -0.38 | 0.62 0.00 | 0.01 -0.72", "O1 | -0.82 1.32 -1.86 | 0.03 -0.01 0.08 | 0.00 0.00 | -1.54 -1.55", "O2 | -0.17 -1.42 -2.68 | -0.05 0.01 -0.07 | 0.00 0.00 | -1.54 -1.56", "O3 | 1.52 -0.01 -0.70 | 0.17 -0.20 -0.34 | 0.04 0.00 | -1.54 -1.51", "O4 | -1.23 -0.97 -0.02 | -0.10 -0.11 -0.18 | 0.05 0.00 | -1.54 -1.55", "O5 | 2.49 0.46 1.75 | -0.01 0.08 0.05 | 0.03 0.00 | -1.68 -1.68", "Si1 | 2.35 -0.58 0.51 | -0.31 0.09 0.04 | 0.04 0.00 | 3.33 3.26", "O6 | 1.74 -1.95 1.15 | 0.12 -0.10 0.05 | 0.01 0.00 | -1.68 -1.67", "O7 | 3.85 -0.90 -0.04 | -0.12 0.14 0.15 | 0.00 0.00 | -1.68 -1.66"]}, "curves_in_HSE06": {"columns": "x | Q in u½Å | the cell's energy in eV above its own minimum, of Ga_Si–H_i(-1) | of Ga_Si–H_i(-2). Brackets mark a point that the curve leaves out, as one charge's electrons are changing their state there or before it, and a dash one that wasn't obtained.", "points": ["-0.92 | -3.95 | 2.602 | 5.639", "-0.69 | -2.96 | 1.410 | 4.377", "-0.47 | -2.00 | 0.620 | 3.464", "-0.25 | -1.07 | 0.166 | 2.801", "0.00 | 0.00 | 0.000 | 2.221", "0.17 | 0.72 | 0.065 | 1.853", "0.33 | 1.43 | 0.245 | 1.451", "0.50 | 2.15 | 0.526 | 1.005", "0.67 | 2.87 | 0.905 | 0.550", "0.83 | 3.58 | 1.408 | 0.169", "1.00 | 4.30 | 2.098 | 0.000", "1.16 | 4.99 | 3.050 | 0.231", "1.25 | 5.38 | 3.767 | 0.634", "1.36 | 5.83 | (4.781) | 1.442", "1.45 | 6.26 | – | 2.650"]}, "host_crystal": {"primitive_cell_Å": ["4.9192 0.0000 0.0000", "-2.4596 4.2602 0.0000", "0.0000 0.0000 5.4160"], "supercell_matrix": [[-2, 1, 0], [-2, -3, 0], [2, 1, 2]], "nearest_image_Å": 13, "means_over_directions_in_r²SCAN": {"optical_permittivity": 2.4, "static_permittivity": 4.5, "mean_longitudinal_optical_phonon_meV": 124}, "masses_of_one_band_and_valley_in_HSE06": {"electron": {"density_of_states": 0.49, "harmonic_mean": 0.49}, "hole": {"density_of_states": 4.2, "harmonic_mean": 3.0}}}, "notes_on_the_results": {"notes_with_values_in_HSE06_unless_they_name_another_method": ["This Ga_Si–H_i(-1) lies 0.08 eV above the lowest that was found at that charge, and so is metastable. The level between the two charges' lowest states is at 5.76 eV from the valence band's edge.", "Ga_Si–H_i(-1) is never the lowest charge (a negative U), by at least 0.78 eV: 0 and -2 are equal at 6.54 eV from the valence band's edge.", "In the search for starts this pair at -2 lay above its separated parts at every Fermi level, so there it isn't bound, and would last only while they can't move.", "In HSE06, DD-r²SCAN, HISS and r²SCAN an atom moves by over 0.6 Å, so one straight vibration describes the change only roughly.", "In DD-r²SCAN and HISS the carrier moves to other atoms on the way to the valence band, and the curves follow it. Its first orbital might give a lower barrier.", "A level that involves a strongly relaxed state can depend on the cell. "]}, "run_times": ["HSE06 relaxation and search for lower electronic states in our DFT code, 4 runs (145 atoms): 18 to 32 s each on one H100.", "HSE06 in our DFT code: both charges' relaxations, the points of both curves, and the searches for lower electronic states (145 atoms): 129 s on one H100.", "HSE06 relaxation of the perfect supercell, and band edges in the primitive cell, in our DFT code (144 atoms): 15 s on one H200.", "HSE06 electron–phonon couplings with the band edges in our DFT code (145 atoms): 116 s on one H100.", "DD-r²SCAN in our DFT code: both charges' relaxations, the points of both curves, and the searches for lower electronic states (145 atoms): 248 s on one H100.", "DD-r²SCAN relaxation of the perfect supercell, and band edges in the primitive cell, in our DFT code (144 atoms): 14 s on one H200.", "HISS in our DFT code: both charges' relaxations, the points of both curves, and the searches for lower electronic states (145 atoms): 202 s on one H100.", "HISS relaxation of the perfect supercell, and band edges in the primitive cell, in our DFT code (144 atoms): 24 s on one H200.", "r²SCAN in our DFT code: both charges' relaxations, the points of both curves, and the searches for lower electronic states (145 atoms): 320 s on 32 vCPUs (AMD EPYC).", "r²SCAN relaxation of the perfect supercell, and band edges in the primitive cell, in our DFT code (144 atoms): 10 s on 32 vCPUs (AMD EPYC)."]}